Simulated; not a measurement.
{"material": "amorphous SiO₂/largely crystalline HfO₂ with an oxide layer of Al", "family": "dipole layers between amorphous silica and largely crystalline hafnia", "design": {"dopant": "Al", "codopant": null, "share": 50}, "added_cations_1e14_per_cm2": {"Al": 7.26}, "method": "Learned potentials made this structure. NEP89 quenched the two films, and PET-MAD relaxed them, and then, with every mass set to 25 u, melted the middle of the stack at 5000 K, held it at 3200 K for 4.5 ps, cooled it to 1400 K in 9 ps and then to 100 K, and relaxed it. r²SCAN at 500 eV (PAW, Γ point, dipole correction) then relaxed it for up to 12 steps, towards 0.12 eV/Å. Atoms tagged 0 stayed where the potentials put them, and those tagged 2 moved as one body. The undoped stacks' and crystalline oxides' values were calculated beforehand in the DFT code, with the same PAW files. A threshold shift is the vacuum step of a blank, which is the same stack with a layer of HfO₂, less this stack's.", "check_against_measurements": "This method missed its check: for six elements, differences between mean shifts were 0.32 V off, where 0.25 was allowed and predicting no change gives 0.44. That supports a large change's direction, and not its size. The other quantities are unchecked. Measured with Al alone, in other stacks: +40 mV for each 10¹⁴/cm² (Suarez-Segovia et al., IEEE Electron Device Letters), and +0.12 V for 0.56 nm of its oxide (Zheng et al., IEEE Transactions on Electron Devices, 2022).", "limits": "There is no silicon channel, gate metal or fixed charge, and the layer was put at the interface by hand. The potentials have no explicit long-range electrostatics. PET-MAD's energies favour large dipoles more than r²SCAN's do, so it probably exaggerates differences between layers. The slab's free faces can set its gap. The melt's height is fixed by an assumed volume for each oxide, which the added thickness mostly repeats.", "note": "This is one small glass. Its step scatters from glass to glass by 0.6 to 1.2 V, depending on the layer, so only the mean of many is a prediction. A state's shares are as the DFT code divides it among the atoms, and another division would give other shares.", "zero_of_the_shifts": "The blank only adds HfO₂ to HfO₂, which should shift nothing, yet its vacuum step lies 0.26 ± 0.05 V from that of the stack with no layer, for an unknown cause. So the zero of these shifts is unsure by about that much, and those from the blank were mostly more negative than the measured ones.", "threshold_shift_of_all_cells_V": {"mean": 0.183, "standard_error": 0.08, "cells": 128, "mean_from_the_stack_with_no_layer": 0.448}, "r2SCAN": {"vacuum_step_hafnia_less_silica_eV": -1.904, "slab_gap_eV": 4.058, "highest_filled_state_shares": {"O": 0.94, "Si": 0.0, "Hf": 0.03, "Al": 0.03}, "lowest_empty_state_shares": {"O": 0.4, "Si": 0.0, "Hf": 0.6, "Al": 0.0}, "threshold_shift_V": 0.385, "largest_force_left_eV_per_angstrom": 0.09, "dopants": {"Al": {"effective_coordination_number": 3.97, "oxygen_bond_angstrom": 1.77, "share_of_its_oxygens_on_Si": 0.46, "share_of_its_oxygens_on_Hf": 0.54}}, "Si_O_Si_bridges": 40, "oxygens_on_one_Si": 16, "O_O_bonds": 0}, "structure_from_the_learned_potentials": {"cell_angstrom": [10.5, 10.5, 29.0], "elements": "O Si O Si O O O Si O O Si Si O O Si Si O Si O Si O O O O O O Si O O Si Si O Si O O O O O O O O O Si O Si Si Si Si O O O O O O O O Si Si O O O O Si Si O O Si O O O O Si O O Hf O Hf O O O O O O O Hf Hf O Hf O O O O O O O O O O O Hf O Hf O O O Hf Hf O Hf O Hf O O O O Hf O O O O O Hf Hf Hf O Hf O Hf O O O O O Hf Hf O Hf Hf Hf O Hf O Hf O Al Al O O Al Al O Al O O Al O O O O Al Al O O O", "tags": "10011010111001110001011000111001110010000001100101111000100010110011111012112111111111122212211122222221211122212221212122211111222121122221112211111111111111111111", "positions_angstrom": [[6.155, 1.414, 12.472], [8.084, 5.656, 6.884], [2.458, 1.23, 8.08], [2.059, 2.108, 11.265], [3.984, 6.201, 10.27], [4.621, 7.228, 5.789], [2.407, 3.186, 10.104], [8.967, 0.831, 7.468], [3.685, 7.735, 12.407], [6.397, 8.235, 10.946], [2.752, 5.438, 14.264], [7.81, 8.662, 7.085], [7.625, 8.585, 8.718], [8.184, 6.236, 10.898], [3.017, 6.559, 11.57], [6.765, 9.363, 9.856], [8.011, 5.58, 8.512], [2.859, 3.557, 6.051], [8.404, 7.239, 6.557], [8.769, 4.714, 14.452], [5.014, 1.647, 7.527], [9.43, 3.76, 15.549], [0.781, 2.744, 12.069], [6.356, 9.006, 6.453], [0.539, 3.223, 8.248], [4.599, 8.04, 8.252], [5.126, 2.37, 11.59], [9.618, 4.2, 10.395], [6.264, 6.54, 12.808], [5.016, 5.669, 6.203], [3.93, 6.607, 8.678], [7.529, 0.02, 10.73], [1.216, 7.396, 9.472], [2.633, 5.343, 12.62], [9.648, 1.973, 6.52], [4.716, 5.544, 7.781], [1.47, 0.811, 10.489], [10.43, 6.488, 9.236], [6.643, 5.344, 6.119], [5.637, 10.237, 9.042], [2.336, 6.854, 8.436], [2.965, 3.714, 7.662], [6.07, 1.26, 8.674], [8.698, 2.127, 11.825], [7.372, 7.248, 11.815], [10.417, 3.417, 6.73], [4.815, 8.59, 6.723], [1.112, 10.212, 14.882], [9.85, 0.458, 8.763], [10.006, 9.882, 11.235], [8.202, 10.47, 13.348], [3.563, 1.858, 11.875], [1.612, 7.098, 11.001], [3.967, 4.629, 5.456], [7.546, 1.38, 8.026], [0.984, 8.976, 9.328], [7.645, 0.926, 12.075], [3.644, 0.997, 6.938], [3.87, 9.921, 6.508], [9.304, 4.615, 6.499], [5.29, 3.841, 12.22], [1.226, 3.705, 5.747], [9.115, 5.62, 9.734], [9.774, 3.37, 11.8], [8.76, 9.914, 6.68], [3.258, 1.998, 5.691], [0.306, 10.311, 9.93], [8.438, 7.958, 12.745], [5.68, 2.177, 10.025], [9.427, 4.386, 12.992], [0.182, 9.138, 13.983], [2.073, 2.758, 8.615], [10.174, 7.432, 17.597], [3.35, 9.074, 21.722], [3.278, 2.579, 16.236], [8.616, 7.774, 19.785], [1.598, 7.96, 22.008], [1.626, 7.755, 19.838], [0.564, 10.049, 18.886], [1.199, 9.194, 16.175], [9.953, 2.575, 17.737], [5.324, 1.043, 17.999], [5.184, 2.536, 19.905], [5.156, 3.411, 16.464], [3.354, 1.53, 19.26], [3.244, 6.319, 19.409], [6.685, 9.742, 19.22], [10.349, 0.046, 23.11], [8.597, 4.144, 23.537], [5.096, 4.144, 23.544], [5.142, 7.65, 19.886], [8.6, 1.338, 23.486], [1.6, 9.398, 23.534], [3.416, 7.567, 17.942], [8.141, 1.338, 15.604], [1.528, 5.316, 19.117], [10.348, 9.074, 21.721], [8.597, 9.396, 23.536], [5.098, 6.587, 23.487], [3.35, 5.294, 23.113], [10.345, 1.297, 21.526], [3.35, 0.043, 23.113], [1.595, 6.588, 23.479], [8.645, 5.23, 18.991], [1.594, 1.34, 23.483], [10.393, 1.288, 19.332], [10.463, 6.481, 19.347], [1.696, 6.491, 14.924], [6.848, 0.044, 23.113], [3.351, 3.824, 21.722], [8.596, 2.708, 22.011], [8.621, 2.491, 19.945], [6.844, 3.825, 21.723], [3.35, 1.297, 21.531], [5.099, 9.395, 23.54], [0.003, 7.506, 15.532], [6.843, 6.548, 21.531], [6.614, 10.036, 16.458], [6.846, 9.076, 21.721], [1.578, 2.266, 19.92], [10.348, 6.546, 21.526], [8.597, 7.959, 22.01], [6.847, 5.293, 23.115], [2.179, 9.294, 17.956], [2.414, 1.092, 17.452], [8.391, 8.953, 17.987], [3.457, 3.301, 18.156], [5.169, 9.08, 18.024], [1.601, 4.146, 23.536], [3.349, 6.547, 21.529], [5.102, 1.338, 23.489], [5.321, 9.029, 14.254], [8.6, 6.585, 23.48], [6.272, 1.69, 16.327], [6.809, 6.495, 19.408], [10.349, 3.822, 21.721], [5.098, 7.957, 22.012], [1.6, 2.708, 22.009], [10.349, 5.294, 23.11], [8.637, 0.408, 18.491], [6.901, 1.184, 19.422], [8.905, 8.955, 15.958], [5.097, 2.707, 22.013], [6.847, 1.299, 21.529], [4.92, 7.533, 13.554], [4.125, 10.091, 14.942], [7.165, 4.457, 14.398], [9.197, 6.222, 14.879], [9.483, 9.294, 12.714], [7.841, 10.088, 15.145], [4.417, 5.888, 14.352], [5.237, 3.618, 18.3], [3.855, 9.512, 16.574], [6.788, 7.628, 17.765], [9.699, 2.135, 15.986], [0.374, 1.092, 15.256], [2.632, 3.985, 15.0], [7.047, 2.943, 18.0], [4.615, 1.305, 15.235], [8.656, 3.559, 18.484], [5.79, 4.919, 13.471], [2.549, 10.442, 14.252], [3.651, 9.999, 19.195], [5.258, 5.234, 18.985]]}, "structure_after_r2SCAN": {"cell_angstrom": [10.5, 10.5, 29.0], "elements": "O Si O Si O O O Si O O Si Si O O Si Si O Si O Si O O O O O O Si O O Si Si O Si O O O O O O O O O Si O Si Si Si Si O O O O O O O O Si Si O O O O Si Si O O Si O O O O Si O O Hf O Hf O O O O O O O Hf Hf O Hf O O O O O O O O O O O Hf O Hf O O O Hf Hf O Hf O Hf O O O O Hf O O O O O Hf Hf Hf O Hf O Hf O O O O O Hf Hf O Hf Hf Hf O Hf O Hf O Al Al O O Al Al O Al O O Al O O O O Al Al O O O", "tags": "10011010111001110001011000111001110010000001100101111000100010110011111012112111111111122212211122222221211122212221212122211111222121122221112211111111111111111111", "positions_angstrom": [[6.256, 1.379, 12.465], [8.084, 5.656, 6.884], [2.458, 1.23, 8.08], [2.134, 2.104, 11.246], [4.008, 6.174, 10.251], [4.621, 7.228, 5.789], [2.438, 3.199, 10.093], [8.967, 0.831, 7.468], [3.704, 7.674, 12.391], [6.45, 8.254, 10.96], [2.912, 5.396, 14.196], [7.81, 8.662, 7.085], [7.625, 8.585, 8.718], [8.214, 6.211, 10.89], [3.04, 6.512, 11.54], [6.781, 9.378, 9.851], [8.011, 5.58, 8.512], [2.859, 3.557, 6.051], [8.404, 7.239, 6.557], [8.952, 4.806, 14.419], [5.014, 1.647, 7.527], [9.609, 3.889, 15.569], [0.846, 2.715, 12.052], [6.356, 9.006, 6.453], [0.539, 3.223, 8.248], [4.599, 8.04, 8.252], [5.215, 2.352, 11.598], [9.664, 4.195, 10.375], [6.369, 6.529, 12.777], [5.016, 5.669, 6.203], [3.93, 6.607, 8.678], [7.585, 0.033, 10.684], [1.219, 7.394, 9.472], [2.714, 5.266, 12.571], [9.648, 1.973, 6.52], [4.716, 5.544, 7.781], [1.546, 0.819, 10.446], [10.43, 6.488, 9.236], [6.643, 5.344, 6.119], [5.637, 10.237, 9.042], [2.336, 6.854, 8.436], [2.965, 3.714, 7.662], [6.07, 1.26, 8.674], [8.754, 2.16, 11.806], [7.454, 7.267, 11.794], [10.417, 3.417, 6.73], [4.815, 8.59, 6.723], [1.406, 10.235, 14.705], [9.85, 0.458, 8.763], [10.053, 9.971, 11.203], [8.371, 10.471, 13.281], [3.641, 1.871, 11.851], [1.628, 7.065, 10.996], [3.967, 4.629, 5.456], [7.546, 1.38, 8.026], [0.984, 8.976, 9.328], [7.75, 0.917, 12.03], [3.644, 0.997, 6.938], [3.87, 9.921, 6.508], [9.304, 4.615, 6.499], [5.419, 3.806, 12.255], [1.226, 3.705, 5.747], [9.132, 5.606, 9.72], [9.858, 3.372, 11.774], [8.76, 9.914, 6.68], [3.258, 1.998, 5.691], [0.355, 10.344, 9.892], [8.568, 7.961, 12.68], [5.729, 2.178, 10.028], [9.595, 4.395, 12.983], [0.406, 9.177, 13.854], [2.073, 2.758, 8.615], [10.674, 7.451, 17.432], [3.903, 9.126, 21.497], [3.548, 2.612, 16.155], [9.155, 7.818, 19.636], [2.151, 8.012, 21.782], [2.162, 7.84, 19.598], [0.747, 9.954, 18.61], [1.56, 9.235, 15.999], [10.502, 2.681, 17.498], [5.754, 1.14, 17.792], [5.711, 2.634, 19.697], [5.451, 3.494, 16.258], [3.879, 1.561, 19.128], [3.82, 6.42, 19.167], [7.208, 9.881, 18.973], [10.902, 0.099, 22.885], [9.15, 4.197, 23.311], [5.649, 4.196, 23.319], [5.672, 7.733, 19.666], [9.153, 1.391, 23.26], [2.154, 9.451, 23.309], [3.96, 7.666, 17.696], [8.508, 1.447, 15.455], [2.103, 5.4, 18.883], [10.901, 9.126, 21.496], [9.15, 9.448, 23.311], [5.651, 6.639, 23.262], [3.903, 5.346, 22.887], [10.898, 1.349, 21.3], [3.903, 0.096, 22.888], [2.148, 6.64, 23.254], [9.17, 5.301, 18.754], [2.147, 1.392, 23.258], [10.944, 1.363, 19.018], [11.0, 6.472, 19.146], [1.906, 6.484, 14.856], [7.402, 0.097, 22.887], [3.904, 3.877, 21.496], [9.15, 2.761, 21.785], [9.174, 2.595, 19.684], [7.397, 3.878, 21.498], [3.903, 1.35, 21.305], [5.652, 9.447, 23.314], [0.288, 7.556, 15.401], [7.396, 6.6, 21.305], [6.791, 10.19, 16.069], [7.399, 9.128, 21.495], [2.093, 2.302, 19.746], [10.901, 6.599, 21.301], [9.15, 8.012, 21.785], [7.4, 5.346, 22.889], [2.598, 9.321, 17.783], [2.644, 1.137, 17.44], [9.082, 9.106, 17.978], [3.906, 3.319, 18.034], [5.664, 9.227, 17.739], [2.154, 4.198, 23.311], [3.902, 6.6, 21.304], [5.655, 1.39, 23.264], [5.447, 9.003, 14.073], [9.153, 6.638, 23.255], [6.576, 1.81, 16.052], [7.334, 6.605, 19.15], [10.902, 3.875, 21.496], [5.651, 8.009, 21.786], [2.153, 2.761, 21.784], [10.902, 5.346, 22.884], [9.099, 0.615, 18.196], [7.415, 1.324, 19.185], [9.275, 9.103, 15.928], [5.65, 2.759, 21.788], [7.4, 1.352, 21.304], [5.0, 7.504, 13.467], [4.395, 10.176, 14.752], [7.357, 4.5, 14.371], [9.396, 6.319, 14.798], [9.628, 9.28, 12.65], [8.228, 10.206, 15.083], [4.549, 5.852, 14.29], [5.679, 3.706, 18.078], [4.173, 9.688, 16.425], [7.375, 7.799, 17.591], [10.067, 2.238, 15.791], [0.709, 1.145, 15.079], [2.776, 3.968, 14.966], [7.484, 3.056, 17.751], [4.83, 1.409, 15.066], [9.137, 3.648, 18.173], [5.949, 4.914, 13.461], [2.819, 10.453, 14.031], [4.102, 10.048, 18.99], [5.748, 5.337, 18.726]]}, "run_times": ["melt and quench of 2 cells with the learned potential PET-MAD, 64 runs (164 atoms): 2,243 to 5,578 s each on 4 vCPUs (AMD EPYC, Intel Xeon).", "r²SCAN relaxation, 128 runs (164 atoms): 92 to 671 s each on 16 vCPUs (AMD EPYC, Intel Xeon).", "HSE06 single point, 4 runs (164 atoms): 344 to 856 s each on 16 vCPUs (AMD EPYC, Intel Xeon)."]}